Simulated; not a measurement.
{"formula": "VBO3", "space_group": "R-3c", "property": "relaxed structure and ground state", "method": {"name": "PBE0", "program": "dft", "in_general": "The crystal is relaxed with density functional theory in a plane-wave PAW code, using PBE0, a hybrid functional with a quarter of exact exchange, with spin. DFT starts from a learned potential's guess (PET-MAD or PET-OMat) where that lies near the starting structure, and from the starting structure too where the guess goes far. A few collinear magnetic orders are tried wherever a moment survives, and the relaxation keeps the starting symmetry unless such an order lowers it. All this is at 0 K, for perfectly ordered crystals, without zero-point energy, spin–orbit coupling, a Hubbard U or long-range dispersion forces. Here r²SCAN relaxes each crystal first and searches its magnetic orders. PBE0 then relaxes it again on a coarser k-mesh, and its energy is corrected to the usual mesh by the change that r²SCAN shows between the two. In HSE06, where we tested it, that leaves an error of about 2 meV per atom in an insulator, and up to 20 in a metal. Where both functionals give a crystal no moments and a gap of over 0.15 eV, and r²SCAN shows that the coarser mesh displaces its structure, that is corrected in the same way."}, "values": {"volume_Å3_per_atom": 8.94, "density_g_per_cm3": 4.08, "band_gap_eV": 3.61, "least_direct_gap_eV": 3.7, "magnetic_order": "ferromagnetic", "net_spin_moment_μB_per_formula_unit": 2.0, "largest_atomic_spin_moment_μB": 1.6}, "structure": {"cell": {"a": 4.61, "c": 14.567}, "sites": [["V", "6b", 0, 0, 0], ["B", "6a", 0, 0, 0.25], ["O", "18e", 0.2982, 0, 0.25]], "relaxed_in": "PBE0", "starting_structure": "a measured one from the Crystallography Open Database", "before_relaxation": {"space_group": "R-3c", "cell": {"a": 4.62, "c": 14.509}, "sites": [["V", "6b", 0, 0, 0], ["B", "6a", 0, 0, 0.25], ["O", "18e", 0.3003, 0, 0.25]]}}, "measured": ["Measured at an unlisted temperature: a = 4.620 Å and c = 14.509 Å (Huppertz and Haberer, Zeitschrift für Naturforschung B 63, 713, 2008; COD 7209472). That crystal was made under high pressure. The relaxed volume is the same. In the measured cell, the relaxed fractional coordinates put every atom within 0.01 Å of its measured place."], "notes_on_the_results": {"notes": ["Relaxed VBO₃: space group R-3c, 10 atoms in the primitive cell, 8.94 Å³ per atom, 4.08 g/cm³", "Neighbours: V has 6 O at 2.03 Å [VO₆ octahedron]. B has 3 O at 1.37 Å. O has 1 B at 1.37 Å and 2 V at 2.03 Å. The shortest V–V distance is 3.60 Å.", "Formation energy: −2.702 eV per atom, from bcc V (space group Im-3m), α-rhombohedral B (space group R-3m) and O₂ molecules.", "Magnetism: ferromagnetic, with a net moment of 2.00 μB per formula unit (μ₀M = 0.522 T). The moments within atomic spheres, whose radii are about 0.4 of each atom's shortest bond and so grow with it, are V 1.60 μB. r²SCAN searched the magnetic orders from eight collinear starts, and its best with opposed spins was then relaxed in PBE0 too. In PBE0 that lies 3.1 meV per V above parallel spins. In r²SCAN itself, the best order with opposed spins lies 11.0 meV per V above parallel spins.", "r²SCAN had relaxed the crystal to 8.95 Å³ per atom.", "Band gap (PBE0): 3.61 eV, indirect, from a point near k = (0, 0.23, 0.64) to Γ. Both edges belong to the majority spin. The least direct gap within one spin is 3.70 eV, at Γ. On this structure r²SCAN's gap is 0.35 eV, and its least direct gap within one spin is 0.41 eV. Here k is in the reciprocal axes of the conventional cell."]}, "run_times": {"this_calculation": ["The learned potential PET-OMat, first guess at the structure, which DFT may not use (10 atoms): 8 s on 4 vCPUs (AMD EPYC).", "r²SCAN single point, 12 runs: from 5 s (10 atoms, 100 k-points, spin-polarised) to 20 s (10 atoms, 448 k-points, spin-polarised) on 4 vCPUs, summing to 1.9 min.", "r²SCAN single point, 7 runs (spin-polarised): from 6 s (20 atoms, 100 k-points, light settings) to 23 s (40 atoms, 128 k-points) on 16 vCPUs, summing to 93 s.", "r²SCAN relaxation, 2 runs (spin-polarised): 14 s (10 atoms, 200 k-points, 6 steps) and 14 s (20 atoms, 256 k-points, 5 steps) on 16 vCPUs.", "PBE0 single point, 3 runs (spin-polarised): from 27 s (10 atoms, 108 k-points) to 70 s (20 atoms, 54 k-points) on 16 vCPUs (Intel Xeon), summing to 2.1 min.", "PBEsol+U single point, 4 runs (spin-polarised): from 5 s (10 atoms, 25 k-points) to 10 s (20 atoms, 18 k-points) on 4 vCPUs (Intel Xeon), summing to 27 s.", "PBEsol+U search for the lowest filling of the orbitals, 2 runs (spin-polarised, light settings): 16 s (10 atoms, 25 k-points) and 2.1 min (20 atoms, 18 k-points) on 4 vCPUs (Intel Xeon).", "PBE0 single point, 2 runs (spin-polarised): 44 s (10 atoms, 108 k-points) and 2.9 min (20 atoms, 54 k-points) on 16 vCPUs (AMD EPYC).", "PBE0 relaxation, 2 runs (spin-polarised): 93 s (10 atoms, 108 k-points, 4 steps) and 2.3 min (20 atoms, 54 k-points, 5 steps) on 16 vCPUs (Intel Xeon).", "r²SCAN single point with band energies (10 atoms, 448 k-points, bands at 166 k-points, spin-polarised): 9 s on 16 vCPUs (AMD EPYC).", "r²SCAN single point with band energies, 2 runs (10 atoms, 448 k-points, spin-polarised): 13 s (bands at 12 k-points) and 14 s (bands at 15 k-points) on 4 vCPUs (Intel Xeon).", "PBE0 single point with band energies (10 atoms, 108 k-points, bands at 1 k-point, spin-polarised): 57 s on 16 vCPUs (Intel Xeon).", "Together these used 3.8 vCPU-hours."]}}